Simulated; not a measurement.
{"property": "core-level binding energies and their shifts (XPS)", "surface": "bare Ru(0001)", "species": "AlHMe2 (hydridodimethylaluminium), after a reaction on the surface. It is split into CH4Al (bonded to the surface's Ru) and CH3 (bonded to the surface's Ru). Within the adsorbate 1 Al–C bond opened.", "structure_from": "r²SCAN+rVV10 in our DFT code relaxed it, after a search with a learned potential. That search was for the whole adsorbate and met this product on the way, so other products may lie lower, and the barrier to it wasn't calculated. In that functional it lies at -3.78 eV from the clean slab and the free adsorbate.", "series": ["Core levels of the products of the adsorption of compounds of Al on bare Ru(0001), changing the ligands", "Core levels of the products of the adsorption of AlHMe2 on the close-packed faces of bare metals, changing the metal", "Core levels of the products of the adsorption of AlHMe2 on the metals, nitrides and oxides that meet in selective deposition, changing the surface", "Core levels of the products of the adsorption of AlHMe2 on Ru(0001), changing how the surface is ended"], "slab": "The slab was cut from the bulk crystal, with 4 atomic layers. The lowest 2 are held at the bulk's places. Here its cell has 64 Ru, Al, 7 H and 2 C in all, on 1.01 nm², which makes 0.99 of the added species per nm².", "definition": "A binding energy is the energy that takes one electron out of that atom's core shell, with the other electrons relaxed and the nuclei held, as in the main line of an X-ray photoelectron spectrum (XPS). It counts from the Fermi level. For a shift from a gas, the clean face's work function is added. A shift is this line less the other, so that a positive one is a higher binding energy. Its initial-state part is the change in the depth of the shell's Kohn–Sham level without a hole, and its final-state part is the rest, which is negative where the hole is better screened. Satellites, multiplets and vibrations are left out.", "method": "Plane-wave PAW DFT in VASP 6.6.1, in r²SCAN, RPBE and PBEsol, all on that one structure, with a cutoff of 450 eV, real-space projectors, Gaussian smearing of 0.15 eV, a shifted 3×3 mesh, and the Coulomb kernel cut off across the vacuum. The PAW files are Ru, Al_GW, H and C. Each energy is the difference of two self-consistent total energies, with and without the hole (ΔSCF). The hole is spherical and has no spin, and the rest of the core is frozen. The runs have no spin. The electron goes to the Fermi level. Our own classical correction, for a charge and its mirror image with the calculated dipole, takes out the repulsion of the hole's periodic images. Charges are Bader's, from critic2, and count the hole's own. They're only a rough guide to a shift, since a hole makes its atom's basin swell, and the border between two atoms of one element moves easily. So a species' gain of Bader electrons overstates what the hole draws from the slab, most of all where its atom is bonded to the surface. A bond here is a distance within about 0.4 Å of the sum of two covalent radii. For H that is 0.3 Å, but one of the species' that bridges to the surface stays bonded until it's about a fifth further off than in the free molecule.", "scale": "The calculation gives only differences, so each functional is made to match one measured line of each element, which no shift depends on: Al 2p3/2 at 72.7 eV from the Fermi level in aluminium (as given by Preobrajenski et al., 2021); C 1s at 290.84 eV in CH4 gas (as given by Wang and Chong, 2025); Ru 3d5/2 at 280 eV from the Fermi level in ruthenium (as given by the X-Ray Data Booklet).", "known_errors": "Our lab check was on faces of metals, clean and with atoms or small molecules. r²SCAN missed 19 measured shifts of the substrate's own top atoms by 0.07 eV on average, or 20% of their mean size (RPBE by 0.06 eV and PBEsol by 0.06 eV), and by 0.1 at most, and had the right sign in 15 of the 15 of 0.2 eV or more. It missed 34 binding energies by 0.20 eV on average, or 0.05% (RPBE by 0.26 eV and PBEsol by 0.27 eV), and by 0.7 at most. In a change of those from one species or surface to another it missed by 0.29 eV, or 23% of the changes' mean size. That met our own marks. It had no case like this one, with such a species on this sort of substrate, so these values' errors may be larger. The scale of Al is set in a metallic crystal, and carries over to other materials less well. On such scales r²SCAN's binding energies of gases were off from measurements by -0.1 to +0.1 eV for Sn, -1.2 to -0.3 eV for Ti, -1.1 to -0.3 eV for Cr, +0.3 to +0.4 eV for Fe and +0.2 to +0.9 eV for Co (at most 0.3%), and no other element was tested. A distance between such a line and another element's has that error too, and shifts between like compounds should be surer. On the molecules by which we chose the PAW files, r²SCAN's shifts differed on average from those of all-electron PySCF, whose whole core relaxes, by 0.15 eV for Al (6%; 6 molecules; 0.09 eV in the final-state part alone), 0.05 eV for C (1%; 10 molecules; 0.03 eV in the final-state part alone) and 0.34 eV for Ru (5%; 3 molecules; 0.07 eV in the final-state part alone). In tests on Al, Cu or Ru, a line moved by 0.02 eV on average and 0.07 at most with the holes twice as far apart, at the same coverage (6 holes, in PBEsol); by 0.01 eV on average and 0.02 at most with a finer k-mesh (6 holes, in PBEsol); by 0.04 eV on average and 0.14 at most with a cutoff of 600 eV and exact projectors (6 holes, in r²SCAN). At the top of a tall species the holes' distance moved one by 0.11 eV. No thicker slab of a metal was tested. No shift of a surface species from a free molecule was checked against measurements, and such a one also has the error of the face's vacuum level. The lines are for this coverage, and include the field of the species in the other cells. In three PBEsol tests outside metals, a quarter of the coverage moved a line by 0.14 to 0.37 eV, or 14 to 27% of the species' change to the vacuum level. A line also depends on its structure: bonds 0.02 Å shorter moved one molecule's Hf 4f by 0.22 eV.", "substrate": {"about": "Its own lines are of a hole in a supercell of 96 atoms of the bulk crystal, at the slab's calculated lattice. The scales' crystals have lattices of their own, so even a pure metal's line can differ a little from the one that sets its scale.", "binding_energy_eV": {"Ru 3d5/2": {"r²SCAN": 279.99, "RPBE": 280.0, "PBEsol": 279.99}}, "clean_face's_work_function_eV": {"r²SCAN": 5.05, "RPBE": 4.87, "PBEsol": 5.17}, "work_function_with_the_species_in_r²SCAN_eV": 4.58}, "lines": [{"line": "Al 2p3/2", "atom": "Al1", "which_is": "Al in CH4Al, bonded to H and C, and to 3 Ru of the surface", "atoms_like_it_with_itself": 1, "bond_lengths_ang": {"H": [1.91], "C": [1.95], "surface Ru": [2.51, 2.53, 2.58]}, "height_over_the_clean_face's_outermost_heavy_atom_ang": 2.0, "binding_energy_eV": {"r²SCAN": 72.2, "RPBE": 72.27, "PBEsol": 72.28}, "shifts": [{"from": "free AlHMe2's Al bonded to H and 2 C", "eV": {"r²SCAN": -2.55, "RPBE": -2.61, "PBEsol": -2.32}, "initial-state_part_in_r²SCAN_eV": 0.98, "final-state_part_in_r²SCAN_eV": -3.53}], "in_r²SCAN": {"bader_charge_without_and_with_the_hole_e": [1.94, 1.03], "species'_gain_of_bader_electrons_with_the_hole": 1.68, "correction_for_the_hole's_images_already_included_eV": -0.01}}, {"line": "C 1s", "atom": "C2", "which_is": "C in CH3, bonded to 3 H, and to 3 Ru of the surface", "atoms_like_it_with_itself": 1, "bond_lengths_ang": {"H": [1.11, 1.12, 1.12], "surface Ru": [2.26, 2.3, 2.31]}, "height_over_the_clean_face's_outermost_heavy_atom_ang": 1.7, "binding_energy_eV": {"r²SCAN": 284.08, "RPBE": 284.16, "PBEsol": 284.22}, "shifts": [{"from": "free AlHMe2's C bonded to 3 H and Al", "eV": {"r²SCAN": -0.52, "RPBE": -0.62, "PBEsol": -0.36}, "initial-state_part_in_r²SCAN_eV": 2.78, "final-state_part_in_r²SCAN_eV": -3.3}], "in_r²SCAN": {"bader_charge_without_and_with_the_hole_e": [-0.46, -1.19], "species'_gain_of_bader_electrons_with_the_hole": 0.71, "correction_for_the_hole's_images_already_included_eV": -0.01}}, {"line": "C 1s", "atom": "C3", "which_is": "C in CH4Al, bonded to 3 H and Al", "atoms_like_it_with_itself": 1, "bond_lengths_ang": {"H": [1.09, 1.09, 1.09], "Al": [1.95]}, "height_over_the_clean_face's_outermost_heavy_atom_ang": 3.9, "binding_energy_eV": {"r²SCAN": 283.33, "RPBE": 283.45, "PBEsol": 283.44}, "shifts": [{"from": "free AlHMe2's C bonded to 3 H and Al", "eV": {"r²SCAN": -1.28, "RPBE": -1.33, "PBEsol": -1.13}, "initial-state_part_in_r²SCAN_eV": 0.74, "final-state_part_in_r²SCAN_eV": -2.02}], "in_r²SCAN": {"bader_charge_without_and_with_the_hole_e": [-0.76, -1.36], "species'_gain_of_bader_electrons_with_the_hole": 0.72, "correction_for_the_hole's_images_already_included_eV": -0.2}}, {"line": "Ru 3d5/2", "atom": "Ru4", "which_is": "surface Ru bonded to H and 9 Ru, and to Al of the species", "atoms_like_it_with_itself": 1, "bond_lengths_ang": {"H": [1.67], "Ru": "2.61 to 2.81", "species Al": [2.51]}, "height_over_the_clean_face's_outermost_heavy_atom_ang": 0.0, "binding_energy_eV": {"r²SCAN": 279.76, "RPBE": 279.77, "PBEsol": 279.75}, "shifts": [{"from": "the substrate's own line", "eV": {"r²SCAN": -0.24, "RPBE": -0.23, "PBEsol": -0.24}, "initial-state_part_in_r²SCAN_eV": -0.3, "final-state_part_in_r²SCAN_eV": 0.06}], "in_r²SCAN": {"bader_charge_without_and_with_the_hole_e": [-0.21, -0.47], "correction_for_the_hole's_images_already_included_eV": 0.0}}, {"line": "Ru 3d5/2", "atom": "Ru5", "which_is": "surface Ru bonded to 9 Ru, and to C of the species", "atoms_like_it_with_itself": 3, "bond_lengths_ang": {"Ru": "2.57 to 2.74", "species C": [2.31]}, "height_over_the_clean_face's_outermost_heavy_atom_ang": 0.0, "binding_energy_eV": {"r²SCAN": 279.78, "RPBE": 279.79, "PBEsol": 279.81}, "shifts": [{"from": "the substrate's own line", "eV": {"r²SCAN": -0.22, "RPBE": -0.21, "PBEsol": -0.18}, "initial-state_part_in_r²SCAN_eV": -0.15, "final-state_part_in_r²SCAN_eV": -0.07}], "in_r²SCAN": {"bader_charge_without_and_with_the_hole_e": [0.09, -0.2], "correction_for_the_hole's_images_already_included_eV": 0.0}}, {"line": "Ru 3d5/2", "atom": "Ru6", "which_is": "surface Ru bonded to 9 Ru, and to Al of the species", "atoms_like_it_with_itself": 2, "bond_lengths_ang": {"Ru": "2.58 to 2.81", "species Al": [2.58]}, "height_over_the_clean_face's_outermost_heavy_atom_ang": 0.0, "binding_energy_eV": {"r²SCAN": 279.55, "RPBE": 279.56, "PBEsol": 279.56}, "shifts": [{"from": "the substrate's own line", "eV": {"r²SCAN": -0.44, "RPBE": -0.44, "PBEsol": -0.43}, "initial-state_part_in_r²SCAN_eV": -0.4, "final-state_part_in_r²SCAN_eV": -0.04}], "in_r²SCAN": {"bader_charge_without_and_with_the_hole_e": [-0.39, -0.6], "correction_for_the_hole's_images_already_included_eV": 0.0}}], "agreement_of_the_functionals": {"shifts_whose_sign_they_agree_on": 6, "shifts_whose_sign_they_disagree_on": 0, "their_mean_span": "0.13 eV, or 15% of the shifts' mean size"}, "clean_face's_top_atoms'_binding_energies_in_r²SCAN_eV": ["Ru bonded to 9 Ru, 0.0 Å deep: 279.65", "Ru bonded to 12 Ru, 2.0 Å deep: 280.16"], "structure": {"about": "In Å, with z along the outward normal. The atoms with lines are numbered, and the rest of the species and the slab's nearest atoms follow.", "cell_ang": [[10.788, 0.0, 0.0], [-5.394, 9.343, 0.0], [0.0, 0.0, 21.0]], "atoms": ["Al1 0.00 0.00 0.00", "C2 -4.11 0.85 -0.27", "C3 0.09 0.11 1.94", "Ru4 -1.40 -0.77 -1.93", "Ru5 -2.75 1.61 -1.97", "Ru6 -0.01 1.67 -1.97", "H -1.63 -0.96 -0.29", "H -0.74 0.71 2.33", "H 1.02 0.57 2.27", "H 0.02 -0.89 2.39", "H -4.99 1.35 0.19", "H -4.10 -0.19 0.14", "H -3.21 1.36 0.15", "Ru -4.09 -0.70 -1.97", "Ru -5.40 1.59 -1.96", "Ru 1.39 -0.76 -1.98", "Ru -4.07 2.39 -4.03", "Ru 1.34 2.38 -4.05", "Ru -1.36 2.38 -4.06", "Ru -2.72 0.05 -4.05", "Ru -1.37 -2.30 -4.05", "Ru -0.01 0.06 -4.04", "Ru 1.32 3.93 -1.99", "Ru -1.36 3.94 -1.99", "Ru 2.66 1.61 -1.99", "Ru -2.73 -3.09 -1.99", "Ru -0.01 -3.08 -1.99", "Ru -4.06 3.99 -1.99", "Ru 3.98 -0.75 -2.00"]}, "run_times": ["the ground state of a slab in VASP, in PBEsol and then RPBE and then r²SCAN (74 atoms): 1,859 s on 16 vCPUs (Intel Xeon).", "a core hole of a slab in VASP, in PBEsol and then RPBE and then r²SCAN, 6 runs (74 atoms): 1,165 to 2,127 s each on 16 vCPUs (AMD EPYC, Intel Xeon)."]}